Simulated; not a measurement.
{"subject": "Diffusion of one Ag adatom at a close-packed step of W(110)", "series": ["Adatoms at a close-packed step of W(110), in which the adatom changes", "Ag adatoms at a close-packed step of metals' bcc (110) faces, in which the substrate's metal changes"], "substrate": "The cell has W₈₀ and one adatom, in 10.95 × 11.83 Å at 90°, and is 24.8 Å high. It was cut from the bcc crystal (a = 3.162 Å in r²SCAN+rVV10), with close-packed rows along x, and its lowest 40 atoms are held. The slab is the vicinal (5 4 1) face, whose straight steps have no kinks and lie only four or five rows apart. The clean slab was relaxed in each semilocal method, also from one random shake, which found nothing lower by over 0.02 eV. No other reconstruction was tried, whatever the real face does.", "method": {"r²SCAN+rVV10": "Plane-wave PAW in the DFT code, with a cutoff of 450 eV (the middle of a smooth one), 3 × 3 k-points centred on Γ, Gaussian smearing of 0.15 eV extrapolated to zero, and a dipole correction. Sites and saddles were run without spin, unless a test of each found a lower magnetic state. Each site and saddle is converged to 0.03 eV/Å on DFT's own forces, and each saddle's DFT curvature along its path is negative or nearly zero, unless a doubt says otherwise. Forces had an SCF tolerance of 1e-6 eV an atom, which is looser than the default. Each energy had the default, and the program's search for lower electronic states. In a magnetic slab that search keeps the order of the slab's moments.", "PBEsol": "Converged in the same way at its own lattice constant (-0.2%), with a cutoff of 420 eV. Its points began at r²SCAN+rVV10's, and it had no search of its own for other sites or paths.", "RPBE": "Converged in the same way at its own lattice constant (+1.1%), with a cutoff of 420 eV. r²SCAN+rVV10's points didn't give its barriers, so it had a search of its own, from those paths.", "search": "The learned potential PET-MAD-S v1.6.0 and then PET-OMat-S v1.0.0, corrected to this case's 28 r²SCAN+rVV10 points, proposed the structures. From 26 unlike places it found 4 sites and traced 5 paths between sites, and 2 exchanges with one surface atom, of which DFT followed the lowest if it came within about 0.6 eV of the hops. Every energy here is DFT's, but which sites a saddle joins, and the stability of each point in other directions, rest on that corrected potential. An exchange that DFT didn't follow can still end far below the adatom's lowest site.", "left_out": "The energies have no zero-point or thermal part, and no spin–orbit coupling. The cell is neutral, and the surface has no defects but those named."}, "known_errors": ["Against 5 measured barriers along steps, r²SCAN+rVV10's median error is 35% (0.27 eV), and against 10 measured Ehrlich–Schwoebel barriers it is 0.15 eV (120% of their mean size), with 0.68 eV the worst. PBEsol's are 39% and 136%, and RPBE's 30% and 98%. Always guessing the median measured value would err by 18% and 0.05 eV (44%), so both miss our marks. It was noticed afterwards that one measured descent probably counts from a trap at the step's brink. Counted so, r²SCAN+rVV10's median error falls to 0.10 eV (85%), which still misses. Real steps have kinks, at which descent can be easier. On flat faces, mostly of metals, r²SCAN+rVV10's barriers have a median error of 26% against 87 measurements, which misses our mark of 20%.", "Against 26 measured adsorption energies of metal atoms, nearly all on metals, r²SCAN+rVV10's median error is 26% (0.53 eV; always guessing the measured median gives 15%), and it binds too strongly in 21. That misses our mark of 10%.", "A harder search from other starts, begun on another potential, was made for 7 random cases of this sort (1 slower one had not ended, and may do worse). It changed none of 27 barriers by over 0.03 eV, and 1 more had a value in only one of the searches. Rearranged structures are only met by chance, and it met one over 0.1 eV below the usual search's lowest in none of those cases.", "In 4 random cases at steps, one more layer with a finer k-mesh and more vacuum changed barriers by a mean of 0.02 eV (4% of their mean size) and at most 0.05 eV, and adsorption energies by a mean of 0.01 eV (1% or less of their mean size) and at most 0.01 eV. It changed one case's Ehrlich–Schwoebel barriers by more, from +0.09 to -0.06 eV by a hop, and from -0.07 to -0.16 by exchange. Wider terraces weren't tried. "], "meanings": "An adsorption energy is from the clean slab and the free atom, and is negative where the atom binds. The terrace's hop runs along the step, between the first and second rows behind the edge's own. A barrier for descending counts from the lowest site at the brink, or from the terrace's if the brink has none. An Ehrlich–Schwoebel barrier is the descent's saddle less that of the terrace's hop. In an exchange the adatom takes the place of an atom of the edge, and pushes it out to the step's foot. Exchange on the terrace and along the foot isn't covered, though on some (100) faces it is the terrace's easier move.", "doubts": ["Some of these results are doubtful; see the notes after them."], "energies_eV": {"barrier for hopping on the terrace": {"r²SCAN+rVV10": 0.201, "PBEsol": 0.204, "RPBE": 0.148}, "barrier for hopping along the step's foot": {"r²SCAN+rVV10": 0.235, "PBEsol": 0.238, "RPBE": 0.182}, "barrier for descending by a hop": {"r²SCAN+rVV10": 0.387, "PBEsol": 0.393, "RPBE": 0.276}, "Ehrlich–Schwoebel barrier, by a hop": {"r²SCAN+rVV10": 0.248, "PBEsol": 0.25, "RPBE": 0.159}, "energy at the step's foot, from the terrace": {"r²SCAN+rVV10": -0.381, "PBEsol": -0.398, "RPBE": -0.228}, "adsorption energy at the step's foot": {"r²SCAN+rVV10": -3.54, "PBEsol": -3.519, "RPBE": -2.548}}, "agreement_between_methods": ["The barrier for hopping along the step's foot spans 0.056 eV among these 3 methods, or 26% of their mean size.", "The adsorption energy at the step's foot spans 0.992 eV among these 3 methods, or 31% of their mean size.", "They agree on the sign of each energy that more than one of them gives."], "rates_per_second": {"about": "At 25, 100, 250 and 400 °C, for crossing one copy of that saddle from the site that its barrier counts from, by transition-state theory with no tunnelling or recrossing. Every method takes r²SCAN+rVV10's prefactors, which treat the adatom alone, on a held slab, as a quantum harmonic oscillator. The prefactors haven't been checked against measurements, and an error of 0.1 eV in a barrier changes a rate 49-fold at 25 °C and 5.6-fold at 400 °C.", "hopping on the terrace": {"prefactor": "9.2e11, 9.2e11, 9.2e11, 9.2e11 (from vibrations of 0.9, 2.2 and 4.1 THz at the site, and 2.1 and 4.1 THz across the saddle)", "note": "The barrier is under 3 kT from 400 °C in RPBE. The motion is then no longer by separate hops, and the rate is only a scale.", "r²SCAN+rVV10": "3.7e8, 1.8e9, 1.1e10, 2.9e10", "PBEsol": "3.3e8, 1.6e9, 1.0e10, 2.7e10", "RPBE": "2.9e9, 9.3e9, 3.5e10, 7.2e10", "fastest_over_slowest": "8.8, 5.7, 3.5, 2.6"}, "hopping along the step's foot": {"prefactor": "1.2e12, 1.2e12, 1.2e12, 1.2e12 (from vibrations of 1.4, 2.4 and 3.8 THz at the site, and 2.8 and 3.8 THz across the saddle)", "r²SCAN+rVV10": "1.3e8, 8.0e8, 6.5e9, 2.1e10", "PBEsol": "1.1e8, 7.3e8, 6.1e9, 2.0e10", "RPBE": "1.0e9, 4.2e9, 2.1e10, 5.2e10", "fastest_over_slowest": "8.8, 5.7, 3.5, 2.6"}, "descending by a hop": {"prefactor": "5.7e11, 5.7e11, 5.7e11, 5.7e11 (from vibrations of 0.5, 2.2 and 4.0 THz at the site, and 2.1 and 4.0 THz across the saddle)", "r²SCAN+rVV10": "1.6e5, 3.4e6, 1.1e8, 7.2e8", "PBEsol": "1.3e5, 2.8e6, 9.3e7, 6.5e8", "RPBE": "1.2e7, 1.1e8, 1.2e9, 4.9e9", "fastest_over_slowest": "95, 38, 13, 7.5"}}, "sites_and_saddles_in_r²SCAN+rVV10": {"terrace site": {"nearest_neighbours_A": "1 W at 2.73, 1 W at 2.74, 1 W at 2.91", "distance_beyond_the_edge's_row_A": -3.58, "height_over_the_edge's_row_A": 2.28, "most_displaced_atom_of_the_slab": "W, by 0.04 Å", "adatom's_Bader_charge_e": -0.19, "adatom's_Hirshfeld_moment_muB": 0.0, "change_in_the_work_function_eV": -0.34, "atoms_around_the_adatom_A": "Ag 0.00 0.00 0.00; W -1.16 -1.49 -1.96; W 0.65 1.05 -2.45; W 1.62 -1.47 -1.93; W -2.09 1.03 -2.40; W -0.20 -3.95 -1.57; W 3.39 1.02 -2.43"}, "saddle on the terrace": {"energy_over_the_terrace_site_eV": 0.201, "nearest_neighbours_A": "1 W at 2.69, 1 W at 2.70", "distance_beyond_the_edge's_row_A": -3.76, "height_over_the_edge's_row_A": 2.39, "most_displaced_atom_of_the_slab": "W, by 0.04 Å", "adatom's_Bader_charge_e": -0.15, "adatom's_Hirshfeld_moment_muB": 0.0, "change_in_the_work_function_eV": -0.38, "adatom's_rough_share_of_the_motion_along_the_path": 0.99, "atoms_around_the_adatom_A": "Ag 0.00 0.00 0.00; W 0.49 -1.70 -2.03; W -0.52 0.85 -2.51; W 2.24 0.82 -2.49; W -2.27 -1.65 -2.02; W 3.21 -1.67 -2.03; W -3.24 0.84 -2.49"}, "site at the brink": {"energy_over_the_terrace_site_eV": 0.062, "nearest_neighbours_A": "1 W at 2.73, 1 W at 2.75, 1 W at 3.03, 1 W at 3.22", "distance_beyond_the_edge's_row_A": -1.12, "height_over_the_edge's_row_A": 2.26, "most_displaced_atom_of_the_slab": "W, by 0.04 Å", "adatom's_Bader_charge_e": -0.22, "adatom's_Hirshfeld_moment_muB": 0.0, "change_in_the_work_function_eV": -0.28, "atoms_around_the_adatom_A": "Ag 0.00 0.00 0.00; W 0.80 0.97 -2.42; W -1.04 -1.55 -2.02; W 1.73 -1.51 -1.98; W -1.94 0.95 -2.38; W -0.18 -0.78 -4.28; W 3.53 0.95 -2.41"}, "saddle of the descent by a hop": {"energy_over_the_terrace_site_eV": 0.449, "nearest_neighbours_A": "2 W at 2.71", "distance_beyond_the_edge's_row_A": 1.06, "height_over_the_edge's_row_A": 2.11, "most_displaced_atom_of_the_slab": "W, by 0.05 Å", "adatom's_Bader_charge_e": -0.24, "adatom's_Hirshfeld_moment_muB": 0.0, "cell's_moment_muB": 0.08, "change_in_the_work_function_eV": -0.26, "adatom's_rough_share_of_the_motion_along_the_path": 1.0, "atoms_around_the_adatom_A": "Ag 0.00 0.00 0.00; W 1.40 0.62 -2.23; W -1.36 0.64 -2.25; W 0.44 3.10 -2.68; W 0.38 -1.17 -4.00; W -2.30 3.12 -2.68; W 4.08 0.64 -2.26; W -4.09 0.64 -2.26"}, "site at the step's foot": {"energy_over_the_terrace_site_eV": -0.381, "nearest_neighbours_A": "1 W at 2.71, 1 W at 2.85, 1 W at 2.89, 1 W at 3.16, 1 W at 3.17, 1 W at 3.22", "distance_beyond_the_edge's_row_A": 2.7, "height_over_the_edge's_row_A": 0.16, "most_displaced_atom_of_the_slab": "W, by 0.05 Å", "adatom's_Bader_charge_e": -0.23, "adatom's_Hirshfeld_moment_muB": 0.0, "change_in_the_work_function_eV": -0.1, "atoms_around_the_adatom_A": "Ag 0.00 0.00 0.00; W 0.83 0.83 -2.44; W -1.00 -1.74 -2.02; W -0.95 2.65 -0.66; W 1.74 -1.71 -2.01; W -1.94 0.81 -2.38; W 1.80 2.59 -0.66"}, "saddle along the step's foot": {"energy_over_the_terrace_site_eV": -0.146, "nearest_neighbours_A": "2 W at 2.77, 1 W at 2.79, 1 W at 3.31", "distance_beyond_the_edge's_row_A": 2.74, "height_over_the_edge's_row_A": 0.27, "most_displaced_atom_of_the_slab": "W, by 0.04 Å", "adatom's_Bader_charge_e": -0.16, "adatom's_Hirshfeld_moment_muB": 0.0, "change_in_the_work_function_eV": -0.13, "adatom's_rough_share_of_the_motion_along_the_path": 0.99, "atoms_around_the_adatom_A": "Ag 0.00 0.00 0.00; W -0.76 0.83 -2.53; W 0.20 -1.73 -2.16; W 0.28 2.67 -0.78; W 2.00 0.83 -2.51; W -2.47 2.63 -0.77; W -2.53 -1.70 -2.13; W 2.94 -1.70 -2.14; W 2.98 2.63 -0.77"}}, "clean_surface": {"work_function_eV": {"r²SCAN+rVV10": 4.75, "PBEsol": 4.71, "RPBE": 4.47}, "largest_Hirshfeld_moment_of_an_atom_muB": {"r²SCAN+rVV10": 0.26, "PBEsol": 0.0, "RPBE": 0.0}}, "free_atom": {"moment_muB": {"r²SCAN+rVV10": 1.0, "PBEsol": 1.0, "RPBE": 1.0}}, "notes_on_the_results": {"doubts": ["The separate search in RPBE gave a lower barrier for descending by a hop. Its saddle isn't quite r²SCAN+rVV10's, so the difference may be a missed path's, and not the functional's.", "The clean slab is magnetic in r²SCAN+rVV10 (up to 0.26 μB on an atom), but not in PBEsol and RPBE. That magnetism may be an error of the functional, which its values then carry."]}, "run_times": ["r²SCAN+rVV10 relaxation of a bulk metal in the DFT code (1 atoms): 9 s on 8 vCPUs (AMD EPYC).", "r²SCAN+rVV10 relaxation of a clean slab (80 atoms): 2,432 s on 16 vCPUs (AMD EPYC).", "search for sites and paths on the learned potential PET-MAD-S v1.6.0 (81 atoms): 363 s on 8 vCPUs (Intel Xeon).", "r²SCAN+rVV10 single points that steer the search in the DFT code, 4 runs (81 atoms): 218 to 365 s each on 16 vCPUs (AMD EPYC, Intel Xeon).", "search for sites and paths on the learned potential PET-OMat-S v1.0.0, corrected to the DFT points so far, 6 runs (81 atoms): 140 to 438 s each on 8 vCPUs (AMD EPYC).", "r²SCAN+rVV10 points that settle a minimum, and its search for lower states, in the DFT code, 3 runs (81 atoms): 3,226 to 4,503 s each on 16 vCPUs (AMD EPYC, Intel Xeon).", "r²SCAN+rVV10 points that settle a saddle, and its search for lower states, in the DFT code, 3 runs (81 atoms): 5,008 to 6,576 s each on 16 vCPUs (AMD EPYC, AMD EPYC 9755, Intel Xeon 6975P-C).", "r²SCAN+rVV10 single point of a clean slab, with the search for lower states, in the DFT code (80 atoms): 2,978 s on 16 vCPUs (AMD EPYC).", "r²SCAN+rVV10 states of a free atom in the DFT code (1 atoms): 28 s on 8 vCPUs (AMD EPYC).", "r²SCAN+rVV10 single points for the adatom's vibrations in the DFT code, 6 runs (81 atoms): 1,185 to 4,903 s each on 16 vCPUs (AMD EPYC, Intel Xeon).", "PBEsol relaxation of a bulk metal in the DFT code (1 atoms): 8 s on 8 vCPUs (AMD EPYC).", "PBEsol relaxation of a clean slab, 2 runs (80 atoms): 50 to 360 s each on 16 vCPUs (AMD EPYC).", "PBEsol single point of a clean slab, with the search for lower states, in the DFT code (80 atoms): 309 s on 16 vCPUs (AMD EPYC).", "PBEsol states of a free atom in the DFT code (1 atoms): 9 s on 8 vCPUs (AMD EPYC).", "PBEsol points that settle a minimum, and its search for lower states, in the DFT code, 3 runs (81 atoms): 431 to 684 s each on 16 vCPUs (AMD EPYC, Intel Xeon).", "PBEsol points that settle a saddle, and its search for lower states, in the DFT code, 3 runs (81 atoms): 473 to 913 s each on 16 vCPUs (AMD EPYC, AMD EPYC 9755, Intel Xeon 6975P-C).", "RPBE relaxation of a bulk metal in the DFT code (1 atoms): 7 s on 8 vCPUs (AMD EPYC).", "RPBE relaxation of a clean slab, 2 runs (80 atoms): 54 to 325 s each on 16 vCPUs (AMD EPYC).", "RPBE single point of a clean slab, with the search for lower states, in the DFT code (80 atoms): 349 s on 16 vCPUs (AMD EPYC).", "RPBE states of a free atom in the DFT code (1 atoms): 10 s on 8 vCPUs (AMD EPYC).", "RPBE points that settle a minimum, and its search for lower states, in the DFT code, 3 runs (81 atoms): 512 to 627 s each on 16 vCPUs (Intel Xeon, Intel Xeon 6975P-C).", "RPBE points that settle a saddle, and its search for lower states, in the DFT code, 4 runs (81 atoms): 621 to 2,735 s each on 16 vCPUs (AMD EPYC, Intel Xeon).", "RPBE single points that steer the search in the DFT code, 2 runs (81 atoms): 249 to 384 s each on 16 vCPUs (AMD EPYC)."]}